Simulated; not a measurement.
{"formula": "LaSeS", "space_group": "P2_1/c", "property": "orbital make-up of the electronic states", "method": {"name": "r²SCAN, with Löwdin's projections of the states", "program": "our DFT code", "known_error": "In our tests on 61 crystals, our DFT code and VASP agreed within 0.05 eV on a centre and 1 point on a share nine times in ten, but another choice of orbitals often changes a share by 10 to 60% of itself, and typically moves a centre by 0.1 eV, or by 0.3 for an early metal's d and 0.7 for a metal's p."}, "notes": ["Our DFT code projects the states on free atoms' orbitals, made orthogonal by Löwdin's method, and our own script averages over energy, so counts and shares are approximate.", "A shell's centre is the mean energy of the middle 80% of its filled states, over all its element's atoms, and its marks are the means around their 10% and 90% points. Its count includes its share of the bonds, so a formally empty shell has one too.", "Energies are from the valence-band top, and states are counted down to −12 eV, or −17 for La 5d, Se 4p and S 3p. A shell may have gaps between its marks, so its centre is a mean and needn't be a level. Weight in a distant band can pull a mark far out, and the centre too.", "The shares of the highest filled and the lowest empty state are means over any states that are degenerate with them. Those within 0.3 eV can differ, since a flatter band nearby can outweigh that state.", "The rest of the states lies in shells that aren't named, such as most elements' outer s, or in no orbital, as between the atoms. Most metals' empty p shells aren't projected on, so their neighbours' counts and shares take in part of that weight.", "The d shell of La is wide enough to take in part of the neighbours' states, so its weight in the filled states can be too high.", "The f shell of La is empty in the free atom, so its count is mixed in from other states, and its weight in the filled states depends much on the projection.", "r²SCAN puts the empty f levels of La too low, so their share of the lowest empty states can be too high.", "These states are calculated without spin–orbit coupling, which would split Se 4p."], "caution": "The crystal's structure or ground state is in some doubt; see the notes after the results.", "values": {"filled_shells": {"La 5d": {"electrons_per_atom": 1.7, "centre_eV": null, "lower_mark_eV": null, "upper_mark_eV": -2.2}, "La 4f": {"electrons_per_atom": 0.2, "centre_eV": -2.4, "lower_mark_eV": -3.8, "upper_mark_eV": -1.2}, "Se 4p": {"electrons_per_atom": 4.2, "centre_eV": -3.39, "lower_mark_eV": null, "upper_mark_eV": -1.3}, "S 3p": {"electrons_per_atom": 4.7, "centre_eV": -2.99, "lower_mark_eV": -4.2, "upper_mark_eV": -1.9}}, "shares_within_0.3_eV_of_the_valence_band_top_percent": {"Se 4p": 82, "La 5d": 5, "La 4f": 5, "S 3p": 3, "the rest": 5}, "shares_within_0.3_eV_of_the_conduction_band_bottom_percent": {"La 5d": 86, "La 4f": 5, "S 3p": 1, "Se 4p": 1, "the rest": 6}, "shares_of_the_highest_filled_state_percent": {"Se 4p": 82, "La 4f": 6, "La 5d": 5, "S 3p": 2, "the rest": 5}, "shares_of_the_lowest_empty_state_percent": {"La 5d": 90, "La 4f": 3, "the rest": 6}}, "structure": {"cell": {"a": 8.403, "b": 4.189, "c": 8.397, "beta": 90.19}, "sites": [["La", "4e", 0.2142, 0.2162, 0.3724], ["Se", "4e", 0.4976, 0.6779, 0.3829], ["S", "4e", 0.1336, 0.7389, 0.126]], "relaxed_in": "r²SCAN", "starting_structure": "a calculated one from the Materials Project"}, "ground_state": {"method": "r²SCAN", "program": "our DFT code", "energy_above_hull_meV_per_atom": 0, "magnetic_order": "none"}, "repeats": [{"of": "the analysis of the shells", "report": ["Where the record gives no value, any figure that this repeat has for it isn't a value either.", "Our own script projected VASP's r²SCAN states of our DFT code's structure on free atoms' orbitals, made orthogonal by Löwdin's method, so counts and shares are approximate.", "Filled states per atom, of the shells that this analysis covers, with their centre, and in brackets their mean energies around the 10% and the 90% mark: La 5d, 1.7 electrons at −4.25 eV (−12.23 to −2.22); La 4f, 0.2 electrons at −2.41 eV (−3.82 to −1.23); Se 4p, 4.2 electrons at −3.38 eV (−5.69 to −1.27); S 3p, 4.6 electrons at −2.99 eV (−4.15 to −1.95).", "Energies are from the valence-band top, and states are counted down to −12 eV, or −17 for La 5d, Se 4p and S 3p. A shell may have gaps between its marks, and a little weight in a distant band can pull either one far out. The d shell of La is wide enough to take in part of its neighbours' states, so its count can be too high. The f shell of La is empty in the free atom, so what is counted in it is mixed in from other states, and depends much on the projection."]}, {"of": "the analysis of the band edges", "report": ["Where the record gives no value, any figure that this repeat has for it isn't a value either.", "Our own script projected VASP's r²SCAN states of our DFT code's structure on free atoms' orbitals, made orthogonal by Löwdin's method, so counts and shares are approximate.", "States within 0.3 eV of the valence-band top: 82% Se 4p, 5% La 4f, 5% La 5d, 3% S 3p and 5% in other orbitals. The highest filled state itself is 82% Se 4p, 6% La 4f, 5% La 5d, 2% S 3p and 5% in other orbitals. The d shell of La is wide enough to take in part of its neighbours' states, so its share can be too high. The f shell of La is empty in the free atom, so its share depends much on the projection.", "States within 0.3 eV of the conduction-band bottom: 86% La 5d, 6% La 4f, 1% S 3p, 1% Se 4p and 6% in other orbitals. The lowest empty state itself is 90% La 5d, 3% La 4f and 6% in other orbitals.", "The analysis covers only La 5d, La 4f, Se 4p and S 3p, so any other shell, such as the s of La, counts among the other orbitals, however large its part."]}], "notes_on_the_results": {"notes": ["Part of La 5d lies far down, among the s bands, which pull its lower mark down to −12.2 eV, and can pull its centre too, which comes out at −4.24 eV, so neither is given as a value.", "Part of Se 4p lies far down, among the s bands, which pull its lower mark down to −5.7 eV, so that isn't given as a value.", "The remaining notes are on the crystal's structure and ground state.", "In r²SCAN, a gap as narrow as this crystal's is often half the real one, or less."]}, "run_times": {"this_property": ["Our DFT code, r²SCAN single point with density of states (12 atoms, 112 k-points, 637-point k-mesh for the density of states): 28 s on 16 vCPUs (AMD EPYC)."]}}